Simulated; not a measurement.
{"formula": "V4O7", "space_group": "P-1", "property": "relaxed structure and ground state", "method": {"name": "vdW-DF3-opt2", "program": "VASP 6.6.1", "in_general": "The crystal is relaxed with density functional theory in VASP, a plane-wave PAW code, using vdW-DF3-opt2, a nonlocal van der Waals functional, with spin. DFT starts from a learned potential's guess (PET-MAD or PET-OMat) where that lies near the starting structure, and from the starting structure too where the guess goes far. A few collinear magnetic orders are tried wherever a moment survives, and the relaxation keeps the starting symmetry unless such an order lowers it. All this is at 0 K, for perfectly ordered crystals, without zero-point energy, spin–orbit coupling or a Hubbard U. VASP gives the energies, forces and stresses, and our own optimiser moves the atoms and the cell, with the stress corrected for the finite cutoff.", "caveats": ["This functional's exchange is a GGA's, which makes a magnetic insulator's gap far too narrow, or closes it. In our test rev-vdW-DF2 gave NiCl₂ 1.0 eV, where HSE06 gave 4.2.", "The ground state's runs didn't search the filling of the open d or f shell, so a state of lower energy, perhaps with a gap, may have been missed."]}, "notes": ["This functional's exchange is a GGA's, which makes a magnetic insulator's gap far too narrow, or closes it. In our test rev-vdW-DF2 gave NiCl₂ 1.0 eV, where HSE06 gave 4.2."], "structure": {"cell": {"a": 5.505, "b": 6.756, "c": 6.999, "alpha": 64.42, "beta": 70.68, "gamma": 75.2}, "sites": [["V", "2i", 0.1805, 0.1039, 0.2589], ["V", "2i", 0.1869, 0.0931, 0.7617], ["V", "2i", 0.2812, 0.6296, 0.5842], ["V", "2i", 0.2903, 0.6292, 0.0817], ["O", "2i", 0.0273, 0.1723, 0.019], ["O", "2i", 0.0845, 0.3903, 0.2579], ["O", "2i", 0.1703, 0.7755, 0.2979], ["O", "2i", 0.2064, 0.9469, 0.5649], ["O", "2i", 0.3543, 0.3341, 0.5905], ["O", "2i", 0.3988, 0.5325, 0.84], ["O", "2i", 0.4713, 0.8975, 0.8625]], "relaxed_in": "vdW-DF3-opt2", "starting_structure": "a measured one from the Crystallography Open Database", "before_relaxation": {"space_group": "P-1", "cell": {"a": 5.514, "b": 6.797, "c": 7.004, "alpha": 63.97, "beta": 70.7, "gamma": 75.46}, "sites": [["V", "2i", 0.1816, 0.0997, 0.2593], ["V", "2i", 0.1856, 0.104, 0.7573], ["V", "2i", 0.2655, 0.6385, 0.5852], ["V", "2i", 0.296, 0.6242, 0.0789], ["O", "2i", 0.0247, 0.1714, 0.0194], ["O", "2i", 0.092, 0.4056, 0.254], ["O", "2i", 0.1695, 0.7746, 0.2974], ["O", "2i", 0.2045, 0.95, 0.5675], ["O", "2i", 0.3571, 0.328, 0.5918], ["O", "2i", 0.3945, 0.5276, 0.8405], ["O", "2i", 0.4582, 0.8896, 0.8714]]}}, "values": {"volume_Å3_per_atom": 9.98, "density_g_per_cm3": 4.77, "formation_energy_eV_per_atom": -2.548, "band_gap_eV": 0.0, "magnetic_order": "ferromagnetic", "net_spin_moment_μB_per_formula_unit": 6.0, "largest_atomic_spin_moment_μB": 1.24}, "measured": ["Measured at an unlisted temperature: a = 5.514 Å, b = 6.797 Å, c = 7.004 Å, α = 63.97°, β = 70.70° and γ = 75.46° (Marezio et al., Journal of Solid State Chemistry 6, 419, 1973; COD 1528718). The relaxed volume is 0.6% smaller. In the measured cell, the relaxed fractional coordinates put every atom within 0.11 Å of its measured place."], "notes_on_the_results": {"notes": ["Relaxed V₄O₇: space group P-1, 22 atoms in the primitive cell, 9.98 Å³ per atom, 4.77 g/cm³", "Neighbours: V1, V2, V3 and V4 have 6 O at 1.81 to 2.13 Å [VO₆ octahedron, uneven bonds, angles 77 to 106°]. O1 and O4 have 4 V at 1.95 to 2.11 Å. O2, O5, O6 and O7 have 3 V at 1.81 to 2.04 Å. O3 has 4 V (1 at 2.00, 2 at 2.04 and 1 at 2.13 Å). The shortest V–V distance is 2.76 Å.", "Formation energy: −2.548 eV per atom, from bcc V (space group Im-3m) and O₂ molecules.", "Magnetism: ferromagnetic, with a net moment of 6.00 μB per formula unit (μ₀M = 0.637 T). The moments within atomic spheres, whose radii are about 0.4 of each atom's shortest bond and so grow with it, are V1 1.08, V2 1.09, V3 1.24, V4 1.18, O2 −0.06, O5 −0.07, O6 −0.07, O7 −0.06 μB.", "This is the lowest state found from 27 collinear starts. On the structure relaxed from parallel spins, rougher runs with fewer k-points give the states these energies in meV per V, by the share of pairs that are opposed: parallel, 0; none of V4–V4 at 2.76 Å, none of V1–V2 at 2.76 Å, all of V3–V3 at 2.83 Å, none of V1–V3 at 2.90 Å, none of V1–V2 at 3.37 Å, none of V2–V3 at 3.41 Å and all at 3.48 Å, +24; none of V4–V4 at 2.76 Å, all of V1–V2 at 2.76 Å, none of V3–V3 at 2.83 Å, all of V1–V3 at 2.90 Å, none of V1–V2 at 3.37 Å, none of V2–V3 at 3.41 Å and none at 3.48 Å, +25; all of V4–V4 at 2.76 Å, none of V1–V2 at 2.76 Å, none of V3–V3 at 2.83 Å, none of V1–V3 at 2.90 Å, none of V1–V2 at 3.37 Å, none of V2–V3 at 3.41 Å and none at 3.48 Å, +40. With each relaxed and with the full k-points, the best other state of short period lies 18.1 meV per V higher. An order that turns over less often, as with two layers up and two down, or unevenly, as with one spin in four, lies closer to parallel spins, at +15.7 meV per V with the full k-points, but isn't counted as the best other state. The list leaves out further states, from +31 up.", "Band gap (vdW-DF3-opt2): none, so it is a metal. The density of states at the Fermi level, averaged over about 0.1 eV, is 0.48 per eV per atom. Its spin polarisation is 99%, in favour of the majority spin. It is a half-metal: the minority spin has a gap of 2.90 eV, with the Fermi level 2.77 eV above the gap's lower edge."]}, "run_times": {"this_calculation": ["The learned potential PET-OMat, first guess at the structure, which DFT may not use (22 atoms): 8 s on 4 vCPUs (Intel Xeon).", "VASP, vdW-DF3-opt2 single point, 33 runs: from 2.7 min (22 atoms, 64 k-points, light settings) to 94 min (44 atoms, 144 k-points, spin-polarised) on 32 vCPUs, summing to 8.4 h.", "The learned potential PET-OMat, finite-difference Hessian to precondition DFT's relaxation, 5 runs: from 12 s (22 atoms) to 21 s (44 atoms) on 4 vCPUs, summing to 89 s.", "VASP, vdW-DF3-opt2 relaxation, 5 runs (spin-polarised): from 45 min (22 atoms, 96 k-points, 9 steps) to 3.4 h (44 atoms, 60 k-points, 9 steps) on 32 vCPUs, summing to 11 h.", "VASP, vdW-DF3-opt2 single point with band energies (22 atoms, 288 k-points, bands at 392 k-points, spin-polarised): 65 min on 32 vCPUs (AMD EPYC).", "Together these used 671 vCPU-hours."]}}